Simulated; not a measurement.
{"formula": "ZnC6H2O4N2·2H2O", "space_group": "P-1", "property": "point defect", "of": {"defect": "Zn vacancy"}, "method": {"name": "HSE06 supercell at one k-point, with the atoms held where r²SCAN+rVV10 left them after a search in PBEsol, and corrected for its size", "program": "VASP 6.6.1, with our DFT code for the band gap and the permittivities, and pydefect 0.10.1 for the correction"}, "notes": ["Charges from +2 to −2 were calculated, in a supercell of 84 atoms whose images lie 9.5 Å apart. There, at one mean-value k-point, away from Γ, VASP relaxed 18 defect structures with PBEsol, and then, with r²SCAN+rVV10, the best at each charge that the defect held. A relaxation stops, often at its first step in the second functional, once it is predicted to gain under 4 meV more in the first or 8 meV in the second, and that gain is counted. One that runs out of steps may have up to 50 meV left. The size correction (after Kumagai and Oba) uses a static permittivity of 3.8 to 5.8 by axis.", "The remaining notes are on the crystal's structure and ground state.", "The gap in r²SCAN+rVV10 is typically 20 to 30% too narrow, by our tests."], "caution": "Some of these results are doubtful; see the notes after them.", "structure": {"cell": {"a": 4.973, "b": 6.392, "c": 7.007, "alpha": 100.38, "beta": 102.99, "gamma": 112.57}, "sites": [["Zn", "1a", 0, 0, 0], ["C", "2i", 0.0938, 0.8758, 0.3796], ["C", "2i", 0.1058, 0.8575, 0.576], ["C", "2i", 0.2151, 0.7454, 0.247], ["O", "2i", 0.1916, 0.7724, 0.0697], ["O", "2i", 0.3351, 0.6288, 0.3233], ["O", "2i", 0.4365, 0.287, 0.1323], ["N", "2i", 0.0132, 0.9832, 0.695], ["H", "2i", 0.1978, 0.7459, 0.6371], ["H", "2i", 0.4274, 0.436, 0.1912], ["H", "2i", 0.4182, 0.6934, 0.9452]], "relaxed_in": "r²SCAN+rVV10", "starting_structure": "a measured one from the Crystallography Open Database"}, "values": {"stable_charges": null, "transition_levels": null}, "ground_state": {"method": "r²SCAN+rVV10", "program": "our DFT code", "energy_above_hull_meV_per_atom": 150, "magnetic_order": "none"}, "notes_on_the_results": {"notes": ["VASP then ran HSE06 on five of the defect's structures and on the perfect cell, with the atoms held. Those are the states that were stable in r²SCAN or might become so, and the hybrid hasn't tested any other charge. The valence-band top is the perfect cell's highest level, moved by r²SCAN's step from its k-point to the true top, and the gap of 3.6 eV is HSE06's by our DFT code.", "Its levels in HSE06 aren't settled, since not every run finished soundly.", "Counting from the valence-band top, the study from r²SCAN+rVV10's energies, in the same gap, has (+2/−2) at 2.00 eV.", "These further numbers aren't settled. By HSE06's own states, at +2, +1, 0 and −2, (+2/−2) lies 1.51 eV below the conduction-band bottom.", "The remaining notes are on the crystal's structure and ground state.", "Its volume ends 6% smaller than in the measured structure from which it began. The calculation leaves out thermal and zero-point expansion."], "on_the_method": {"known_error": "This sort of defect wasn't checked systematically, but donors' levels deeper than 0.1 eV were 0.3 eV from measured ones on average, and anion vacancies' 0.5 eV."}}, "run_times": {"this_property": ["Our DFT code, r²SCAN single point (21 atoms, 60 k-points): 9 s on 4 vCPUs (AMD EPYC).", "Our DFT code, r²SCAN single point (21 atoms, 240 k-points): 13 s on 16 vCPUs (AMD EPYC).", "Our DFT code, r²SCAN single point with band energies, 3 runs (21 atoms, 60 k-points): from 6 s (bands at 30 k-points) to 10 s (bands at 212 k-points) on 16 vCPUs (AMD EPYC), summing to 23 s.", "Our DFT code, HSE06 single point with band energies (21 atoms, 60 k-points, bands at 3 k-points): 54 s on 16 vCPUs (AMD EPYC).", "Our DFT code, r²SCAN single point with band energies (21 atoms, 108 k-points, bands at 4 k-points): 5 s on 16 vCPUs (AMD EPYC).", "Our DFT code, r²SCAN DFPT Γ-point phonons, permittivity and Born charges with their ground state (21 atoms, 96 k-points, further k-points of its own for the field's response): 80 s on 16 vCPUs (Intel Xeon).", "pydefect, finite-size charge corrections, 21 runs: 1 to 3 s each on 4 vCPUs (AMD EPYC), summing to 55 s.", "Its runs, timed or not, include those on the perfect crystal, and the semilocal search for the defect's structures."]}}